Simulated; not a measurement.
{"formula": "LaCuOTe", "space_group": "P4/nmm", "property": "the gap in a hybrid made for molecules, with unscreened exchange at long range", "method": {"name": "a long-range corrected hybrid, starting from the crystal as relaxed in r²SCAN", "program": "dft", "settings": {"hybrid": "LC-wPBE"}, "run_in": "LC-ωPBE", "as_run": ["The DFT code calculated the crystal as relaxed in r²SCAN, with no atom moved, in LC-ωPBE, which has no exact exchange at short range and 100% at long range, on PBE."], "in_general": "CAM-B3LYP (Yanai et al., 2004) and LC-ωPBE (Vydrov and Scuseria, 2006) lack a crystal's screening. Spin–orbit coupling and zero-point motion are left out. Allowing for those, in our tests CAM-B3LYP's gaps were 1 to 3 eV too wide in semiconductors and main-group oxides, and LC-ωPBE's 4 to 5, reaching 5 and 7 with partly filled d shells. CAM-B3LYP was within about 1 eV in alkali halides and alkaline-earth fluorides. The DFT code gives the levels and the moments. Our own scripts find the band edges, taking levels between the k-mesh's points from a like hybrid of shorter range.", "caveats": ["Spin–orbit coupling, which is left out, may narrow this gap. In our tests on 257 tellurides, pooled over methods from PBE and r²SCAN to hybrids and G₀W₀, it took 0.2 eV off the gap in the median, and up to 0.6."]}, "notes": ["The DFT code calculated the crystal as relaxed in r²SCAN, with no atom moved, in LC-ωPBE, which has no exact exchange at short range and 100% at long range, on PBE."], "structure": {"origin_choice": 2, "cell": {"a": 4.178, "c": 9.376}, "sites": [["La", "2c", 0.25, 0.25, 0.3737], ["Cu", "2a", 0.75, 0.25, 0], ["O", "2b", 0.75, 0.25, 0.5], ["Te", "2c", 0.25, 0.25, 0.8266]], "relaxed_in": "r²SCAN", "starting_structure": "a calculated one from the Materials Project"}, "values": {"band_gap_by_LC-ωPBE_in_eV": 6.51}, "notes_on_the_results": {"notes": ["Band gap (LC-ωPBE): 6.51 eV, direct, at Γ. Spin–orbit coupling, which is left out, may narrow this gap. In our tests on 257 tellurides, pooled over methods from PBE and r²SCAN to hybrids and G₀W₀, it took 0.2 eV off the gap in the median, and up to 0.6. r²SCAN's own gap is 1.48 eV, and direct."]}, "run_times": {"this_calculation": ["LC-ωPBE single point (8 atoms, 147 k-points): 52 s on 16 vCPUs (AMD EPYC).", "The DFT code, double-range-separated hybrid single point with band energies (8 atoms, 147 k-points, bands at 3 k-points): 97 s on 16 vCPUs (Intel Xeon).", "Together these used 40 vCPU-minutes."]}}